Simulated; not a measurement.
{"formula": "Cs2HgCl4", "space_group": "Pnma", "property": "relaxed structure and ground state", "method": {"name": "r²SCAN+rVV10", "program": "dft", "spin_orbit_shift_from": {"band gap": "r²SCAN+rVV10+SOC", "formation energy": "r²SCAN+rVV10+SOC"}, "in_general": "The crystal is relaxed with density functional theory in a plane-wave PAW code, using r²SCAN+rVV10, with spin. That is r²SCAN, a meta-GGA functional, with the nonlocal rVV10 term for dispersion forces. DFT starts from a learned potential's guess (PET-MAD or PET-OMat) where that lies near the starting structure, and from the starting structure too where the guess goes far. A few collinear magnetic orders are tried wherever a moment survives, and the relaxation keeps the starting symmetry unless such an order lowers it. All this is at 0 K, for perfectly ordered crystals, without zero-point energy, spin–orbit coupling or a Hubbard U."}, "structure": {"cell": {"a": 9.87, "b": 7.431, "c": 13.136}, "sites": [["Cs", "4c", 0.0187, 0.25, 0.1714], ["Cs", "4c", 0.3848, 0.25, 0.9145], ["Hg", "4c", 0.2877, 0.25, 0.577], ["Cl", "4c", 0.0351, 0.25, 0.9024], ["Cl", "4c", 0.1778, 0.25, 0.4036], ["Cl", "8d", 0.1729, 0.517, 0.6545]], "relaxed_in": "r²SCAN+rVV10", "starting_structure": "a calculated one from the Materials Project", "before_relaxation": {"space_group": "Pnma", "cell": {"a": 9.948, "b": 7.573, "c": 13.672}, "sites": [["Cs", "4c", 0.0157, 0.25, 0.1773], ["Cs", "4c", 0.3851, 0.25, 0.9252], ["Hg", "4c", 0.2881, 0.25, 0.5756], ["Cl", "4c", 0.0354, 0.25, 0.9144], ["Cl", "4c", 0.1788, 0.25, 0.4069], ["Cl", "8d", 0.1754, 0.5139, 0.6519]]}}, "values": {"volume_Å3_per_atom": 34.41, "density_g_per_cm3": 4.19, "formation_energy_eV_per_atom": -1.728, "cohesive_energy_eV_per_atom": 2.81, "band_gap_eV": 3.34, "least_direct_gap_eV": 3.34, "formation_energy_with_spin_orbit_eV_per_atom": -1.729, "band_gap_with_spin_orbit_eV": 3.33, "magnetic_order": "none"}, "notes_on_the_results": {"notes": ["Relaxed Cs₂HgCl₄: space group Pnma, 28 atoms in the primitive cell, 34.41 Å³ per atom, 4.19 g/cm³", "Neighbours: Cs1 has 9 Cl at 3.43 to 3.88 Å. Cs2 has 8 Cl at 3.45 to 3.77 Å [3 more Cl at 4.42 to 4.47 Å]. Hg has 4 Cl (1 at 2.46, 2 at 2.50 and 1 at 2.52 Å) [HgCl₄ tetrahedron, angles 100 to 122°]. Cl1 has 1 Hg at 2.46 Å and 4 Cs (1 at 3.45, 1 at 3.54 and 2 at 3.88 Å). Cl2 has 1 Hg at 2.52 Å and 5 Cs at 3.43 to 3.77 Å. Cl3 has 1 Hg at 2.50 Å and 4 Cs at 3.44 to 3.64 Å. The shortest Cs–Hg distance is 3.98 Å.", "Formation energy: −1.728 eV per atom, from bcc Cs (space group Im-3m), solid Hg (space group R-3m) and Cl₂ molecules.", "Magnetism: no moments survive from a start with parallel spins.", "Band gap (r²SCAN+rVV10): 3.34 eV, direct, at Γ.", "Band gap in r²SCAN+rVV10, with spin–orbit coupling: 3.33 eV, against 3.34 eV without it. With it the gap is direct, or nearly so.", "In r²SCAN+rVV10 the coupling lowers the formation energy by 0.001 eV per atom, to −1.729."]}, "run_times": {"this_calculation": ["The learned potential PET-MAD, first guess at the structure, which DFT may not use (28 atoms): 12 s on 4 vCPUs (AMD EPYC).", "r²SCAN+rVV10 single point, 2 runs (28 atoms): 15 s (12 k-points, spin-polarised) and 19 s (54 k-points) on 16 vCPUs.", "r²SCAN+rVV10 single point (28 atoms, 8 k-points): 33 s on 4 vCPUs (Intel Xeon).", "r²SCAN+rVV10 relaxation (28 atoms, 12 k-points, 6 steps): 36 s on 16 vCPUs (Intel Xeon).", "r²SCAN+rVV10 single point with band energies, 2 runs (28 atoms, 12 k-points): 6 s (bands at 4 k-points) and 36 s (bands at 47 k-points) on 16 vCPUs (AMD EPYC).", "r²SCAN+rVV10+SOC single point with band energies (28 atoms, 8 k-points, bands at 11 k-points): 26 s on 16 vCPUs (Intel Xeon).", "Together these used 40 vCPU-minutes."]}}